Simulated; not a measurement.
{"formula": "AuIn5Se8", "space_group": "P-42m", "property": "phonon-limited carrier mobility", "of": {"carriers": "holes"}, "method": {"name": "An attempt at the Boltzmann equation with all phonons and electron–phonon matrix elements in PBEsol at the structure given", "program": "ABINIT 10.8.3"}, "caution": "Some of these results are doubtful; see the notes after them.", "structure": {"cell": {"a": 5.795, "c": 11.659}, "sites": [["Au", "1a", 0, 0, 0], ["In", "1b", 0.5, 0.5, 0.5], ["In", "4m", 0, 0.5, 0.2432], ["Se", "4n", 0.2246, 0.2246, 0.3875], ["Se", "4n", 0.2757, 0.2757, 0.8877]], "relaxed_in": "r²SCAN+rVV10", "starting_structure": "a calculated one, made by putting other elements into a structure from the Materials Project or the Crystallography Open Database and relaxing it with the learned potential PET-OMat"}, "values": {"drift_mobility_300K_cm2_per_V_s": null}, "ground_state": {"method": "r²SCAN+rVV10", "program": "our DFT code", "energy_above_hull_meV_per_atom": 26, "magnetic_order": "none"}, "notes_on_the_results": {"notes": ["No value is given, since we calculate the scattering in PBEsol, in which this crystal's valence and conduction bands overlap or lie under 0.1 eV apart, or else meet once spin–orbit coupling is added.", "The remaining notes are on the crystal's structure and ground state.", "In r²SCAN+rVV10, a gap as narrow as this crystal's is often half the real one, or less."], "on_the_method": {"known_error": "It leaves out defects, dopants, polarons and two-phonon scattering, and our tests, in which ten mobilities came out 0.7 to 3.2 times those measured, had no run that failed a check, as this one did."}}, "run_times": {"this_property": ["ABINIT, PBEsol search for band valleys with its ground state (14 atoms): 7.8 min on 32 vCPUs (AMD EPYC)."]}}